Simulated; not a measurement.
{"material": "amorphous SiO₂/largely crystalline HfO₂ with an oxide layer of 75% Sn and 25% Ca", "family": "dipole layers between amorphous silica and largely crystalline hafnia", "design": {"dopant": "Ca", "codopant": "Sn", "share": 75}, "added_cations_1e14_per_cm2": {"Ca": 1.81, "Sn": 5.44}, "method": "Learned potentials made this structure. NEP89 quenched the two films, and PET-MAD relaxed them, and then, with every mass set to 25 u, melted the middle of the stack at 5000 K, held it at 3200 K for 4.5 ps, cooled it to 1400 K in 9 ps and then to 100 K, and relaxed it. r²SCAN at 500 eV (PAW, Γ point, dipole correction) then relaxed it for up to 12 steps, towards 0.12 eV/Å. Atoms tagged 0 stayed where the potentials put them, and those tagged 2 moved as one body. The undoped stacks' and crystalline oxides' values were calculated beforehand in the DFT code, with the same PAW files. A threshold shift is the vacuum step of a blank, which is the same stack with a layer of HfO₂, less this stack's.", "check_against_measurements": "This method missed its check: for six elements, differences between mean shifts were 0.32 V off, where 0.25 was allowed and predicting no change gives 0.44. That supports a large change's direction, and not its size. The other quantities are unchecked. No measured shift was compared for Ca. No measured shift was compared for Sn.", "limits": "There is no silicon channel, gate metal or fixed charge, and the layer was put at the interface by hand. The potentials have no explicit long-range electrostatics. PET-MAD's energies favour large dipoles more than r²SCAN's do, so it probably exaggerates differences between layers. The slab's free faces can set its gap. The melt's height is fixed by an assumed volume for each oxide, which the added thickness mostly repeats.", "note": "This is one small glass. Its step scatters from glass to glass by 0.6 to 1.2 V, depending on the layer, so only the mean of many is a prediction. A state's shares are as the DFT code divides it among the atoms, and another division would give other shares.", "zero_of_the_shifts": "The blank only adds HfO₂ to HfO₂, which should shift nothing, yet its vacuum step lies 0.26 ± 0.05 V from that of the stack with no layer, for an unknown cause. So the zero of these shifts is unsure by about that much, and those from the blank were mostly more negative than the measured ones. This layer's mean shift is negative from the blank and positive from the stack with no layer, so the calculation doesn't show which way it moves a threshold.", "threshold_shift_of_all_cells_V": {"mean": -0.205, "standard_error": 0.081, "cells": 120, "mean_from_the_stack_with_no_layer": 0.043}, "r2SCAN": {"vacuum_step_hafnia_less_silica_eV": -2.124, "slab_gap_eV": 2.859, "highest_filled_state_shares": {"O": 0.94, "Si": 0.04, "Hf": 0.0, "Sn": 0.0, "Ca": 0.02}, "lowest_empty_state_shares": {"O": 0.58, "Si": 0.04, "Hf": 0.03, "Sn": 0.33, "Ca": 0.01}, "threshold_shift_V": 1.097, "largest_force_left_eV_per_angstrom": 0.113, "dopants": {"Ca": {"effective_coordination_number": 5.31, "oxygen_bond_angstrom": 2.34, "share_of_its_oxygens_on_Si": 0.64, "share_of_its_oxygens_on_Hf": 0.64}, "Sn": {"effective_coordination_number": 5.14, "oxygen_bond_angstrom": 2.034, "share_of_its_oxygens_on_Si": 0.41, "share_of_its_oxygens_on_Hf": 0.56}}, "Si_O_Si_bridges": 37, "oxygens_on_one_Si": 22, "O_O_bonds": 0}, "structure_from_the_learned_potentials": {"cell_angstrom": [10.5, 10.5, 29.0], "elements": "O Si O Si O O O O O O Si O Si O O O O Si O Si O O O Si O O Si O O O O Si Si Si O O Si O Si O O O O O O O Si Si Si O Si O Si Si O Si O O O O Si O Si Si O O O O O O Si O O Hf O O O O O O O Hf O O Hf O O Hf Hf Hf Hf O O O O O Hf O O O O O Hf O Hf Hf Hf O Hf O Hf Hf O O O Hf O Hf Hf O O O O Hf O O O O O O Hf O O Hf O O Hf O O Hf Hf O O O O Sn O Sn O O Sn O Ca O O Sn O Ca O Sn O O O O O Sn", "tags": "1000110001011011010110111001100111110001110011100010011110000100000001001121121222111222111222112121122121211221121121122122122221122211211222111111111111111111111111", "positions_angstrom": [[1.29, 3.145, 10.261], [8.499, 0.38, 6.4], [6.005, 5.307, 7.992], [9.253, 5.872, 6.935], [5.015, 6.172, 16.074], [6.867, 3.479, 9.974], [2.183, 1.842, 8.181], [8.112, 10.235, 7.843], [0.698, 2.908, 6.26], [6.305, 8.946, 9.266], [9.8, 2.844, 7.107], [4.27, 4.083, 9.604], [1.024, 1.83, 9.316], [5.594, 0.103, 7.374], [2.729, 3.133, 18.968], [8.166, 7.673, 10.588], [1.512, 9.627, 7.849], [6.654, 8.185, 10.653], [10.091, 1.973, 8.444], [9.506, 7.272, 9.752], [3.398, 7.171, 11.877], [7.318, 10.379, 5.388], [6.505, 0.975, 9.709], [4.821, 6.412, 12.187], [1.934, 7.144, 13.965], [7.854, 5.862, 6.103], [1.434, 7.113, 6.086], [1.347, 8.968, 12.013], [2.562, 8.672, 9.814], [1.994, 0.681, 5.82], [9.397, 4.352, 7.474], [2.514, 8.168, 12.79], [1.174, 9.361, 10.431], [4.25, 3.773, 19.096], [1.184, 10.311, 15.616], [5.75, 6.844, 10.919], [5.011, 2.874, 6.185], [5.503, 6.865, 5.885], [4.252, 7.87, 5.892], [10.387, 8.654, 9.795], [5.453, 7.1, 13.545], [1.071, 0.473, 10.211], [9.069, 6.907, 8.198], [4.816, 9.271, 5.177], [10.251, 6.063, 10.417], [1.721, 4.811, 12.42], [10.064, 6.699, 16.862], [2.5, 8.381, 8.241], [2.096, 2.129, 6.576], [8.59, 2.023, 6.378], [1.408, 5.554, 13.825], [5.71, 4.23, 5.604], [5.738, 3.947, 8.868], [8.859, 1.695, 13.013], [6.535, 9.158, 15.285], [6.813, 2.062, 10.859], [7.091, 5.67, 17.795], [1.685, 7.072, 7.705], [0.053, 6.23, 5.967], [9.991, 10.393, 6.094], [1.025, 9.971, 6.319], [5.791, 2.184, 12.076], [6.66, 10.376, 8.555], [6.28, 5.552, 6.391], [3.852, 8.416, 7.359], [5.303, 1.534, 5.303], [3.381, 3.003, 6.151], [5.571, 2.79, 7.73], [1.128, 8.597, 5.491], [5.741, 2.79, 15.107], [5.718, 0.02, 5.75], [2.946, 6.941, 5.4], [4.88, 3.728, 17.638], [6.906, 7.296, 16.094], [6.428, 9.257, 22.003], [4.726, 10.475, 20.061], [1.456, 8.235, 19.34], [6.425, 4.01, 22.005], [6.386, 8.156, 17.875], [8.178, 3.684, 23.816], [8.178, 8.936, 23.816], [4.676, 5.125, 22.298], [0.959, 7.498, 16.64], [1.19, 0.593, 20.218], [9.852, 1.234, 19.516], [9.926, 9.258, 22.0], [1.184, 1.242, 23.763], [8.176, 10.373, 22.29], [9.124, 4.164, 14.991], [3.021, 1.282, 19.729], [8.731, 4.255, 18.431], [9.93, 1.284, 21.809], [4.678, 1.242, 23.763], [2.924, 4.012, 22.005], [10.276, 10.391, 18.13], [3.459, 9.235, 13.54], [4.678, 10.372, 22.291], [3.437, 8.478, 16.933], [1.175, 3.682, 23.823], [8.241, 7.931, 20.024], [0.076, 2.774, 15.422], [6.427, 6.535, 21.814], [2.926, 7.788, 23.395], [8.035, 5.209, 20.142], [2.926, 2.535, 23.39], [6.746, 6.813, 19.567], [9.927, 2.538, 23.391], [10.33, 3.013, 18.651], [6.634, 0.922, 15.633], [1.172, 8.935, 23.817], [1.177, 5.123, 22.298], [10.202, 7.425, 20.022], [5.237, 0.514, 14.29], [2.929, 1.288, 21.803], [8.157, 0.179, 20.172], [1.385, 9.494, 17.348], [4.673, 3.682, 23.819], [4.729, 9.298, 18.255], [3.048, 6.635, 16.159], [9.93, 4.007, 22.004], [8.17, 1.245, 23.76], [1.118, 5.745, 20.259], [1.183, 6.495, 23.767], [1.176, 10.374, 22.29], [4.566, 7.733, 19.572], [2.931, 6.538, 21.811], [2.925, 9.263, 22.008], [9.926, 6.534, 21.813], [8.179, 6.494, 23.769], [2.181, 5.038, 15.177], [6.526, 1.25, 19.625], [6.425, 1.285, 21.804], [4.678, 8.932, 23.816], [6.428, 7.786, 23.395], [6.079, 0.498, 17.679], [2.913, 2.163, 14.956], [9.927, 7.79, 23.392], [2.736, 5.748, 17.858], [8.865, 7.527, 16.207], [6.425, 2.537, 23.388], [8.179, 5.124, 22.296], [4.677, 6.492, 23.773], [2.967, 0.121, 18.113], [4.432, 5.129, 20.01], [4.501, 4.829, 12.345], [1.163, 1.402, 14.481], [8.066, 1.053, 14.297], [5.439, 9.125, 13.545], [8.265, 1.596, 11.492], [3.028, 2.223, 12.243], [6.135, 4.408, 16.304], [6.417, 9.275, 11.864], [10.117, 4.297, 11.47], [7.432, 5.452, 15.124], [4.888, 2.517, 19.933], [4.445, 2.255, 13.586], [9.729, 6.424, 18.44], [1.508, 3.682, 17.027], [10.063, 5.07, 16.619], [3.065, 3.864, 11.161], [8.822, 3.314, 13.213], [10.397, 1.156, 12.984], [7.886, 3.313, 16.642], [7.907, 2.575, 19.252], [10.303, 5.466, 13.957], [2.836, 6.648, 19.675]]}, "structure_after_r2SCAN": {"cell_angstrom": [10.5, 10.5, 29.0], "elements": "O Si O Si O O O O O O Si O Si O O O O Si O Si O O O Si O O Si O O O O Si Si Si O O Si O Si O O O O O O O Si Si Si O Si O Si Si O Si O O O O Si O Si Si O O O O O O Si O O Hf O O O O O O O Hf O O Hf O O Hf Hf Hf Hf O O O O O Hf O O O O O Hf O Hf Hf Hf O Hf O Hf Hf O O O Hf O Hf Hf O O O O Hf O O O O O O Hf O O Hf O O Hf O O Hf Hf O O O O Sn O Sn O O Sn O Ca O O Sn O Ca O Sn O O O O O Sn", "tags": "1000110001011011010110111001100111110001110011100010011110000100000001001121121222111222111222112121122121211221121121122122122221122211211222111111111111111111111111", "positions_angstrom": [[1.322, 3.163, 10.242], [8.499, 0.38, 6.4], [6.005, 5.307, 7.992], [9.253, 5.872, 6.935], [5.452, 6.268, 15.944], [6.921, 3.512, 9.92], [2.183, 1.842, 8.181], [8.112, 10.235, 7.843], [0.698, 2.908, 6.26], [6.36, 8.934, 9.291], [9.8, 2.844, 7.107], [4.287, 4.086, 9.629], [1.019, 1.852, 9.297], [5.594, 0.103, 7.374], [3.166, 3.286, 18.686], [8.235, 7.563, 10.59], [1.512, 9.627, 7.849], [6.752, 8.152, 10.658], [10.091, 1.973, 8.444], [9.572, 7.329, 9.697], [3.373, 7.122, 11.621], [7.318, 10.379, 5.388], [6.514, 0.985, 9.698], [4.76, 6.422, 12.136], [2.124, 7.323, 13.762], [7.854, 5.862, 6.103], [1.434, 7.113, 6.086], [1.244, 8.95, 11.898], [2.527, 8.721, 9.8], [1.994, 0.681, 5.82], [9.397, 4.352, 7.474], [2.575, 8.263, 12.485], [1.108, 9.417, 10.344], [4.681, 3.914, 18.85], [1.68, 10.565, 15.215], [5.839, 6.827, 11.001], [5.011, 2.874, 6.185], [5.503, 6.865, 5.885], [4.252, 7.87, 5.892], [10.292, 8.796, 9.681], [5.111, 7.198, 13.558], [1.078, 0.524, 10.201], [9.069, 6.907, 8.198], [4.816, 9.271, 5.177], [10.505, 6.233, 10.316], [1.809, 4.884, 12.261], [10.495, 6.884, 16.57], [2.5, 8.381, 8.241], [2.096, 2.129, 6.576], [8.59, 2.023, 6.378], [1.617, 5.74, 13.631], [5.71, 4.23, 5.604], [5.738, 3.947, 8.868], [9.098, 1.786, 12.856], [6.704, 9.226, 15.049], [6.89, 2.098, 10.792], [7.554, 5.87, 17.552], [1.685, 7.072, 7.705], [0.053, 6.23, 5.967], [9.991, 10.393, 6.094], [1.025, 9.971, 6.319], [5.796, 2.255, 11.951], [6.66, 10.376, 8.555], [6.28, 5.552, 6.391], [3.852, 8.416, 7.359], [5.303, 1.534, 5.303], [3.381, 3.003, 6.151], [5.571, 2.79, 7.73], [1.128, 8.597, 5.491], [6.174, 2.885, 14.931], [5.718, 0.02, 5.75], [2.946, 6.941, 5.4], [5.367, 3.816, 17.424], [7.321, 7.426, 15.901], [6.862, 9.435, 21.695], [5.147, 10.632, 19.756], [1.907, 8.408, 19.032], [6.86, 4.188, 21.696], [6.839, 8.354, 17.654], [8.612, 3.862, 23.507], [8.612, 9.114, 23.508], [5.11, 5.303, 21.99], [1.369, 7.708, 16.343], [1.618, 0.748, 19.914], [10.295, 1.395, 19.193], [10.361, 9.436, 21.692], [1.618, 1.42, 23.455], [8.61, 10.551, 21.982], [9.48, 4.304, 14.785], [3.448, 1.424, 19.416], [9.218, 4.45, 18.176], [10.364, 1.462, 21.501], [5.112, 1.42, 23.454], [3.358, 4.19, 21.697], [10.745, 10.589, 17.78], [3.542, 9.454, 12.977], [5.112, 10.55, 21.983], [3.886, 8.657, 16.53], [1.609, 3.86, 23.515], [8.694, 8.127, 19.763], [0.494, 2.985, 15.051], [6.861, 6.713, 21.505], [3.36, 7.966, 23.086], [8.5, 5.409, 19.869], [3.36, 2.713, 23.082], [7.208, 7.015, 19.303], [10.361, 2.716, 23.083], [10.791, 3.173, 18.361], [6.884, 0.921, 15.382], [1.606, 9.113, 23.509], [1.611, 5.301, 21.989], [10.66, 7.622, 19.73], [5.332, 0.618, 14.173], [3.363, 1.466, 21.494], [8.595, 0.359, 19.861], [1.828, 9.708, 16.924], [5.107, 3.86, 23.51], [5.126, 9.446, 17.956], [3.516, 6.795, 15.797], [10.364, 4.185, 21.696], [8.604, 1.423, 23.452], [1.546, 5.906, 19.95], [1.617, 6.673, 23.458], [1.61, 10.552, 21.981], [4.956, 7.893, 19.249], [3.366, 6.716, 21.502], [3.359, 9.441, 21.7], [10.36, 6.712, 21.505], [8.613, 6.672, 23.46], [2.51, 5.228, 14.895], [6.968, 1.438, 19.334], [6.859, 1.463, 21.496], [5.112, 9.11, 23.508], [6.862, 7.964, 23.087], [6.492, 0.634, 17.416], [3.251, 2.472, 14.986], [10.361, 7.968, 23.084], [3.162, 5.931, 17.514], [9.27, 7.68, 15.915], [6.859, 2.715, 23.08], [8.613, 5.302, 21.987], [5.111, 6.67, 23.464], [3.393, 0.274, 17.793], [4.848, 5.292, 19.72], [4.52, 4.814, 12.37], [1.62, 1.67, 14.059], [8.36, 1.068, 14.126], [5.442, 9.222, 13.424], [8.344, 1.656, 11.407], [3.029, 2.248, 12.405], [6.576, 4.543, 16.098], [6.607, 9.223, 11.884], [10.188, 4.477, 11.347], [7.762, 5.619, 14.852], [5.306, 2.668, 19.704], [4.687, 2.49, 13.579], [10.156, 6.648, 18.151], [1.983, 3.811, 16.692], [10.501, 5.248, 16.365], [3.075, 3.822, 11.138], [8.991, 3.407, 13.068], [10.649, 1.352, 12.748], [8.36, 3.557, 16.448], [8.342, 2.768, 18.979], [10.514, 5.69, 13.745], [3.247, 6.804, 19.335]]}, "run_times": ["melt and quench of 2 cells with the learned potential PET-MAD, 64 runs (166 atoms): 2,030 to 5,473 s each on 4 vCPUs (AMD EPYC, Intel Xeon).", "r²SCAN relaxation, 126 runs (166 atoms): 122 to 878 s each on 16 vCPUs (AMD EPYC, Intel Xeon).", "HSE06 single point, 4 runs (166 atoms): 543 to 712 s each on 16 vCPUs (AMD EPYC, Intel Xeon)."]}